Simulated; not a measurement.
{"material": "amorphous Hf₀.₈Mg₀.₂O₁.₈ on GaN", "family": "amorphous insulators on GaN and silicon carbide", "design": {"channel": "GaN", "host": "Hf", "guest": "Mg", "share": 0.2, "nitrogen": 0}, "what": "one periodic stack of amorphous Hf₀.₈Mg₀.₂O₁.₈ and GaN(0001), with two interfaces", "formula": "Ga120Hf32Mg8H18N120O81", "method": "Quenched from the melt with the learned potential PET-MAD, and partly relaxed in r²SCAN with the channel's inner planes held. The barriers use this stack's line-up, HSE06 edges for the channel, and dielectric-dependent PBE0 edges for the vibrating glass. The channel is two mirrored halves, whose backs are capped with hydrogen and face each other across a gap.", "check_against_measurements": {"summary": "Barriers for holes were compared with 18 photoemission values from three groups, mostly of simple oxides on GaN. A change of insulator within one group's values was 0.63 eV off, against 1.03 eV for predicting no change, but among the metal oxides alone it was hardly better than predicting no change. Barriers for electrons failed the same check (1.6 eV off, no better than no change), and oxynitrides, the interface's own dipole and the other properties are unchecked.", "properties": {"barrier for holes": {"bar": "missed, with an error in a change of 0.63 eV, where 0.5 was allowed and predicting no change gives 1.03", "least_change_taken_as_resolved": "0.65 eV"}}, "failed": {"barrier for electrons": "an error in a change of 1.63 eV, against a bar of 0.50 and 1.60 for predicting no change"}}, "caveats": ["The hybrid's gaps of these glasses can miss those of real films by about 2 eV either way. Silica's is 9.9 eV against a measured 8.9 (Afanas'ev and Stesmans, 2000), and MgO's barriers on GaN are 2.3 eV for holes and 0.1 for electrons, against a measured 1.2 and 2.8 (Supardan and colleagues, 2019)."], "caution": "Some of these results are doubtful; see the notes after them.", "against_photoemission": "This very pair wasn't compared. In the check's HfO₂ on GaN, the barrier for holes is 0.31 eV above the median of 2 series of measurements (whose values span 1.3 eV). This design may miss by another amount.", "quench_ps": 13.8, "barriers_ev": {"electrons": 1.701, "holes": 1.334}, "r2scan_gap_at_one_k_point_ev": 2.398, "largest_force_left_ev_angstrom": 0.116, "structure_from_learned_potential": {"lattice_angstrom": [[9.567, 5.524, 0.0], [-9.567, 5.524, 0.0], [0.0, 0.0, 46.488]], "sites_fractional": [["Ga", 0.0011, 0.4996, 0.6036], ["Ga", 0.1647, 0.8348, 0.604], ["Ga", 0.9969, 0.9992, 0.6057], ["Ga", 0.1671, 0.3369, 0.604], ["Ga", 0.3319, 0.6677, 0.6037], ["Ga", 0.3321, 0.1691, 0.602], ["Ga", 0.4986, 0.4971, 0.5994], ["Ga", 0.6666, 0.8311, 0.6023], ["Ga", 0.4929, 0.001, 0.6038], ["Ga", 0.6708, 0.3347, 0.6043], ["Ga", 0.835, 0.6642, 0.6035], ["Ga", 0.8285, 0.1607, 0.6045], ["N", 0.1648, 0.6678, 0.5898], ["N", 0.3299, 0.0012, 0.5889], ["N", 0.1628, 0.1676, 0.5905], ["N", 0.3322, 0.5014, 0.5888], ["N", 0.4996, 0.8358, 0.5909], ["N", 0.5036, 0.3308, 0.5891], ["N", 0.6682, 0.665, 0.589], ["N", 0.8318, 0.9987, 0.5895], ["N", 0.6645, 0.1653, 0.5905], ["N", 0.835, 0.4987, 0.5896], ["N", 0.997, 0.8337, 0.5905], ["N", 0.9965, 0.3295, 0.5911], ["Ga", 0.1662, 0.6671, 0.5479], ["Ga", 0.3328, 0.9998, 0.5474], ["Ga", 0.1654, 0.1664, 0.5481], ["Ga", 0.3324, 0.5002, 0.5471], ["Ga", 0.4999, 0.8339, 0.5481], ["Ga", 0.5009, 0.3322, 0.5472], ["Ga", 0.6679, 0.6671, 0.5472], ["Ga", 0.8338, 0.0003, 0.5478], ["Ga", 0.6665, 0.1665, 0.5482], ["Ga", 0.8335, 0.4998, 0.5477], ["Ga", 0.9997, 0.8338, 0.5483], ["Ga", 0.9993, 0.3325, 0.5482], ["N", 0.0, 0.5, 0.5339], ["N", 0.1667, 0.8333, 0.5339], ["N", 0.0, 0.0, 0.5339], ["N", 0.1667, 0.3333, 0.5339], ["N", 0.3333, 0.6667, 0.5339], ["N", 0.3333, 0.1667, 0.5339], ["N", 0.5, 0.5, 0.5339], ["N", 0.6667, 0.8333, 0.5339], ["N", 0.5, 0.0, 0.5339], ["N", 0.6667, 0.3333, 0.5339], ["N", 0.8333, 0.6667, 0.5339], ["N", 0.8333, 0.1667, 0.5339], ["Ga", 0.0, 0.5, 0.4918], ["Ga", 0.1667, 0.8333, 0.4918], ["Ga", 0.0, 0.0, 0.4918], ["Ga", 0.1667, 0.3333, 0.4918], ["Ga", 0.3333, 0.6667, 0.4918], ["Ga", 0.3333, 0.1667, 0.4918], ["Ga", 0.5, 0.5, 0.4918], ["Ga", 0.6667, 0.8333, 0.4918], ["Ga", 0.5, 0.0, 0.4918], ["Ga", 0.6667, 0.3333, 0.4918], ["Ga", 0.8333, 0.6667, 0.4918], ["Ga", 0.8333, 0.1667, 0.4918], ["N", 0.1667, 0.6667, 0.478], ["N", 0.3333, 1.0, 0.478], ["N", 0.1667, 0.1667, 0.478], ["N", 0.3333, 0.5, 0.478], ["N", 0.5, 0.8333, 0.478], ["N", 0.5, 0.3333, 0.478], ["N", 0.6667, 0.6667, 0.478], ["N", 0.8333, 1.0, 0.478], ["N", 0.6667, 0.1667, 0.478], ["N", 0.8333, 0.5, 0.478], ["N", 0.0, 0.8333, 0.478], ["N", 1.0, 0.3333, 0.478], ["Ga", 0.1667, 0.6667, 0.4359], ["Ga", 0.3333, 1.0, 0.4359], ["Ga", 0.1667, 0.1667, 0.4359], ["Ga", 0.3333, 0.5, 0.4359], ["Ga", 0.5, 0.8333, 0.4359], ["Ga", 0.5, 0.3333, 0.4359], ["Ga", 0.6667, 0.6667, 0.4359], ["Ga", 0.8333, 1.0, 0.4359], ["Ga", 0.6667, 0.1667, 0.4359], ["Ga", 0.8333, 0.5, 0.4359], ["Ga", 0.0, 0.8333, 0.4359], ["Ga", 1.0, 0.3333, 0.4359], ["N", 0.0, 0.5, 0.4222], ["N", 0.1667, 0.8333, 0.4222], ["N", 0.0, 0.0, 0.4222], ["N", 0.1667, 0.3333, 0.4222], ["N", 0.3333, 0.6667, 0.4222], ["N", 0.3333, 0.1667, 0.4222], ["N", 0.5, 0.5, 0.4222], ["N", 0.6667, 0.8333, 0.4222], ["N", 0.5, 0.0, 0.4222], ["N", 0.6667, 0.3333, 0.4222], ["N", 0.8333, 0.6667, 0.4222], ["N", 0.8333, 0.1667, 0.4222], ["Ga", 0.0, 0.5, 0.3801], ["Ga", 0.1667, 0.8333, 0.3801], ["Ga", 0.0, 0.0, 0.3801], ["Ga", 0.1667, 0.3333, 0.3801], ["Ga", 0.3333, 0.6667, 0.3801], ["Ga", 0.3333, 0.1667, 0.3801], ["Ga", 0.5, 0.5, 0.3801], ["Ga", 0.6667, 0.8333, 0.3801], ["Ga", 0.5, 0.0, 0.3801], ["Ga", 0.6667, 0.3333, 0.3801], ["Ga", 0.8333, 0.6667, 0.3801], ["Ga", 0.8333, 0.1667, 0.3801], ["N", 0.1667, 0.6667, 0.3663], ["N", 0.3333, 1.0, 0.3663], ["N", 0.1667, 0.1667, 0.3663], ["N", 0.3333, 0.5, 0.3663], ["N", 0.5, 0.8333, 0.3663], ["N", 0.5, 0.3333, 0.3663], ["N", 0.6667, 0.6667, 0.3663], ["N", 0.8333, 1.0, 0.3663], ["N", 0.6667, 0.1667, 0.3663], ["N", 0.8333, 0.5, 0.3663], ["N", 0.0, 0.8333, 0.3663], ["N", 1.0, 0.3333, 0.3663], ["H", 0.3333, 1.0, 0.3444], ["H", 0.1667, 0.1667, 0.3444], ["H", 0.3333, 0.5, 0.3444], ["H", 0.5, 0.8333, 0.3444], ["H", 0.6667, 0.6667, 0.3444], ["H", 0.6667, 0.1667, 0.3444], ["H", 0.8333, 0.5, 0.3444], ["H", 0.0, 0.8333, 0.3444], ["H", 1.0, 0.3333, 0.3444], ["Ga", 0.997, 0.4972, 0.9988], ["Ga", 0.1668, 0.8324, 0.9996], ["Ga", 0.9979, 0.9978, 0.9998], ["Ga", 0.1672, 0.3337, 0.0002], ["Ga", 0.3335, 0.6661, 0.9994], ["Ga", 0.3318, 0.1646, 0.0002], ["Ga", 0.5003, 0.4996, 0.9994], ["Ga", 0.6673, 0.832, 0.9999], ["Ga", 0.5006, 0.0003, 0.0002], ["Ga", 0.6658, 0.3343, 0.0001], ["Ga", 0.8347, 0.6664, 0.001], ["Ga", 0.8351, 0.1674, 0.0007], ["N", 0.1668, 0.6656, 0.0129], ["N", 0.3329, 0.9985, 0.0133], ["N", 0.1654, 0.1653, 0.0135], ["N", 0.3344, 0.5008, 0.0136], ["N", 0.5, 0.8331, 0.0133], ["N", 0.4974, 0.3322, 0.0135], ["N", 0.6659, 0.6648, 0.0136], ["N", 0.8327, 0.9988, 0.0138], ["N", 0.6654, 0.1665, 0.014], ["N", 0.8319, 0.4982, 0.0141], ["N", 0.0031, 0.8349, 0.0142], ["N", 0.0022, 0.335, 0.0137], ["Ga", 0.1667, 0.6664, 0.0553], ["Ga", 0.3332, 0.9997, 0.0557], ["Ga", 0.1664, 0.1664, 0.0556], ["Ga", 0.3337, 0.5003, 0.0556], ["Ga", 0.5, 0.8332, 0.0556], ["Ga", 0.4999, 0.3334, 0.0556], ["Ga", 0.6664, 0.6662, 0.0557], ["Ga", 0.8334, 0.9998, 0.0558], ["Ga", 0.6664, 0.1668, 0.0558], ["Ga", 0.8333, 0.4995, 0.0558], ["Ga", 0.0009, 0.8339, 0.0559], ["Ga", 0.0006, 0.3341, 0.0557], ["N", 0.0, 0.5, 0.0696], ["N", 0.1667, 0.8333, 0.0696], ["N", 0.0, 0.0, 0.0696], ["N", 0.1667, 0.3333, 0.0696], ["N", 0.3333, 0.6667, 0.0696], ["N", 0.3333, 0.1667, 0.0696], ["N", 0.5, 0.5, 0.0696], ["N", 0.6667, 0.8333, 0.0696], ["N", 0.5, 0.0, 0.0696], ["N", 0.6667, 0.3333, 0.0696], ["N", 0.8333, 0.6667, 0.0696], ["N", 0.8333, 0.1667, 0.0696], ["Ga", 0.0, 0.5, 0.1117], ["Ga", 0.1667, 0.8333, 0.1117], ["Ga", 0.0, 0.0, 0.1117], ["Ga", 0.1667, 0.3333, 0.1117], ["Ga", 0.3333, 0.6667, 0.1117], ["Ga", 0.3333, 0.1667, 0.1117], ["Ga", 0.5, 0.5, 0.1117], ["Ga", 0.6667, 0.8333, 0.1117], ["Ga", 0.5, 0.0, 0.1117], ["Ga", 0.6667, 0.3333, 0.1117], ["Ga", 0.8333, 0.6667, 0.1117], ["Ga", 0.8333, 0.1667, 0.1117], ["N", 0.1667, 0.6667, 0.1255], ["N", 0.3333, 1.0, 0.1255], ["N", 0.1667, 0.1667, 0.1255], ["N", 0.3333, 0.5, 0.1255], ["N", 0.5, 0.8333, 0.1255], ["N", 0.5, 0.3333, 0.1255], ["N", 0.6667, 0.6667, 0.1255], ["N", 0.8333, 1.0, 0.1255], ["N", 0.6667, 0.1667, 0.1255], ["N", 0.8333, 0.5, 0.1255], ["N", 0.0, 0.8333, 0.1255], ["N", 1.0, 0.3333, 0.1255], ["Ga", 0.1667, 0.6667, 0.1676], ["Ga", 0.3333, 1.0, 0.1676], ["Ga", 0.1667, 0.1667, 0.1676], ["Ga", 0.3333, 0.5, 0.1676], ["Ga", 0.5, 0.8333, 0.1676], ["Ga", 0.5, 0.3333, 0.1676], ["Ga", 0.6667, 0.6667, 0.1676], ["Ga", 0.8333, 1.0, 0.1676], ["Ga", 0.6667, 0.1667, 0.1676], ["Ga", 0.8333, 0.5, 0.1676], ["Ga", 0.0, 0.8333, 0.1676], ["Ga", 1.0, 0.3333, 0.1676], ["N", 0.0, 0.5, 0.1814], ["N", 0.1667, 0.8333, 0.1814], ["N", 0.0, 0.0, 0.1814], ["N", 0.1667, 0.3333, 0.1814], ["N", 0.3333, 0.6667, 0.1814], ["N", 0.3333, 0.1667, 0.1814], ["N", 0.5, 0.5, 0.1814], ["N", 0.6667, 0.8333, 0.1814], ["N", 0.5, 0.0, 0.1814], ["N", 0.6667, 0.3333, 0.1814], ["N", 0.8333, 0.6667, 0.1814], ["N", 0.8333, 0.1667, 0.1814], ["Ga", 0.0, 0.5, 0.2235], ["Ga", 0.1667, 0.8333, 0.2235], ["Ga", 0.0, 0.0, 0.2235], ["Ga", 0.1667, 0.3333, 0.2235], ["Ga", 0.3333, 0.6667, 0.2235], ["Ga", 0.3333, 0.1667, 0.2235], ["Ga", 0.5, 0.5, 0.2235], ["Ga", 0.6667, 0.8333, 0.2235], ["Ga", 0.5, 0.0, 0.2235], ["Ga", 0.6667, 0.3333, 0.2235], ["Ga", 0.8333, 0.6667, 0.2235], ["Ga", 0.8333, 0.1667, 0.2235], ["N", 0.1667, 0.6667, 0.2372], ["N", 0.3333, 1.0, 0.2372], ["N", 0.1667, 0.1667, 0.2372], ["N", 0.3333, 0.5, 0.2372], ["N", 0.5, 0.8333, 0.2372], ["N", 0.5, 0.3333, 0.2372], ["N", 0.6667, 0.6667, 0.2372], ["N", 0.8333, 1.0, 0.2372], ["N", 0.6667, 0.1667, 0.2372], ["N", 0.8333, 0.5, 0.2372], ["N", 0.0, 0.8333, 0.2372], ["N", 1.0, 0.3333, 0.2372], ["H", 0.3333, 1.0, 0.2592], ["H", 0.1667, 0.1667, 0.2592], ["H", 0.3333, 0.5, 0.2592], ["H", 0.5, 0.8333, 0.2592], ["H", 0.6667, 0.6667, 0.2592], ["H", 0.6667, 0.1667, 0.2592], ["H", 0.8333, 0.5, 0.2592], ["H", 0.0, 0.8333, 0.2592], ["H", 1.0, 0.3333, 0.2592], ["Hf", 0.8334, 0.0991, 0.8907], ["Hf", 0.5852, 0.1725, 0.8725], ["Hf", 0.8318, 0.7717, 0.8751], ["O", 0.3221, 0.1495, 0.9594], ["O", 0.1862, 0.3341, 0.9603], ["Hf", 0.8149, 0.9781, 0.6689], ["Mg", 0.4848, 0.3179, 0.9395], ["O", 0.0074, 0.898, 0.8523], ["Hf", 0.651, 0.6344, 0.6632], ["O", 0.7721, 0.2517, 0.8993], ["O", 0.2292, 0.9206, 0.7043], ["O", 0.7907, 0.3012, 0.6986], ["O", 0.663, 0.0487, 0.8616], ["O", 0.2469, 0.5137, 0.8857], ["Mg", 0.4106, 0.6107, 0.7857], ["O", 0.9891, 0.5152, 0.96], ["O", 0.1968, 0.5935, 0.7558], ["O", 0.6796, 0.8088, 0.6419], ["O", 0.3972, 0.8707, 0.7384], ["O", 0.3241, 0.676, 0.7017], ["O", 0.6364, 0.3113, 0.8421], ["Mg", 0.4965, 0.9771, 0.7722], ["O", 0.2759, 0.9266, 0.7998], ["O", 0.9358, 0.0797, 0.7037], ["O", 0.3269, 0.1914, 0.6419], ["O", 0.6412, 0.9914, 0.6892], ["O", 0.2016, 0.3873, 0.6993], ["O", 0.4881, 0.6594, 0.9095], ["O", 0.5997, 0.0794, 0.8073], ["O", 0.8185, 0.6291, 0.6435], ["O", 0.2689, 0.4057, 0.7686], ["Hf", 0.7991, 0.2009, 0.7363], ["Hf", 0.6415, 0.1543, 0.6684], ["O", 0.7283, 0.545, 0.693], ["Mg", 0.6047, 0.4727, 0.8286], ["O", 0.5018, 0.1717, 0.9135], ["Hf", 0.2484, 0.6978, 0.8799], ["Hf", 0.0664, 0.4054, 0.7816], ["O", 0.4392, 0.7993, 0.7955], ["Hf", 0.6338, 0.2749, 0.796], ["O", 0.9627, 0.8575, 0.7955], ["Hf", 0.4386, 0.565, 0.8617], ["O", 0.4773, 0.5182, 0.6904], ["O", 0.7879, 0.1201, 0.6443], ["O", 0.4595, 0.2954, 0.8012], ["Hf", 0.9701, 0.0357, 0.8225], ["O", 0.6865, 0.7766, 0.6975], ["Hf", 0.6198, 0.5745, 0.7267], ["O", 0.8179, 0.3048, 0.7719], ["O", 0.0082, 0.5592, 0.7948], ["O", 0.0245, 0.1952, 0.9102], ["Hf", 0.2977, 0.022, 0.6668], ["O", 0.1743, 0.8691, 0.6423], ["O", 0.7943, 0.651, 0.7478], ["Hf", 0.2147, 0.9533, 0.8391], ["Hf", 0.519, 0.8239, 0.9343], ["Hf", 0.5852, 0.9114, 0.8285], ["O", 0.3012, 0.3567, 0.8503], ["Hf", 0.4026, 0.1771, 0.73], ["O", 0.4444, 0.7461, 0.8544], ["Hf", 0.333, 0.352, 0.667], ["O", 0.3547, 0.6638, 0.9591], ["O", 0.9933, 0.001, 0.9597], ["O", 0.2198, 0.5356, 0.8098], ["O", 0.2622, 0.1848, 0.6947], ["O", 0.4864, 0.1517, 0.6929], ["Hf", 0.1969, 0.7458, 0.724], ["Hf", 0.2131, 0.7119, 0.7972], ["Hf", 0.5426, 0.8373, 0.7194], ["O", 0.6435, 0.605, 0.8624], ["O", 0.3858, 0.0419, 0.8606], ["Hf", 0.1446, 0.1527, 0.9357], ["O", 0.0494, 0.5923, 0.695], ["Mg", 0.1471, 0.9635, 0.776], ["O", 0.4973, 0.9982, 0.9591], ["O", 0.4862, 0.4816, 0.959], ["O", 0.4953, 0.3758, 0.7358], ["Hf", 0.6842, 0.1836, 0.9393], ["O", 0.7589, 0.9076, 0.8246], ["O", 0.0068, 0.4966, 0.644], ["O", 0.666, 0.8249, 0.96], ["O", 0.1726, 0.8323, 0.9582], ["O", 0.7081, 0.3365, 0.6448], ["O", 0.0821, 0.6481, 0.9011], ["O", 0.2059, 0.116, 0.7484], ["O", 0.1889, 0.7531, 0.8422], ["Mg", 0.8304, 0.8297, 0.9405], ["O", 0.878, 0.711, 0.9093], ["Hf", 0.1148, 0.1995, 0.7219], ["O", 0.3154, 0.6647, 0.6426], ["Hf", 0.2937, 0.3182, 0.8072], ["O", 0.6714, 0.9994, 0.7464], ["O", 0.6593, 0.0055, 0.9178], ["Hf", 0.9013, 0.6629, 0.7814], ["O", 0.4984, 0.4837, 0.6389], ["O", 0.9695, 0.0024, 0.6446], ["O", 0.9695, 0.1443, 0.8567], ["O", 0.4716, 0.0319, 0.6432], ["O", 0.1035, 0.772, 0.7599], ["Hf", 0.343, 0.4934, 0.9356], ["Hf", 0.3228, 0.9909, 0.9315], ["O", 0.7369, 0.4959, 0.799], ["Mg", 0.1515, 0.3006, 0.8779], ["O", 0.1845, 0.0989, 0.816], ["Hf", 0.8579, 0.4945, 0.6723], ["O", 0.6441, 0.321, 0.9604], ["O", 0.4716, 0.5389, 0.8175], ["O", 0.3621, 0.8483, 0.9095], ["O", 0.8061, 0.9031, 0.8981], ["O", 0.5054, 0.6609, 0.7446], ["O", 0.0046, 0.2788, 0.7433], ["O", 0.3225, 0.3271, 0.9135], ["O", 0.1821, 0.0181, 0.9122], ["O", 0.8584, 0.6913, 0.9624], ["Hf", 0.182, 0.5397, 0.6696], ["O", 0.8282, 0.1851, 0.9623], ["Hf", 0.0018, 0.6688, 0.9382], ["Mg", 0.3046, 0.5262, 0.7311], ["O", 0.5324, 0.1622, 0.758], ["O", 0.1911, 0.375, 0.6442], ["O", 0.0516, 0.2282, 0.8014]]}, "structure_after_r2scan": {"lattice_angstrom": [[9.567, 5.524, 0.0], [-9.567, 5.524, 0.0], [0.0, 0.0, 46.488]], "sites_fractional": [["Ga", 0.0025, 0.5007, 0.6037], ["Ga", 0.1672, 0.8358, 0.6042], ["Ga", 0.9991, 0.0002, 0.6054], ["Ga", 0.1687, 0.3377, 0.6041], ["Ga", 0.3335, 0.6682, 0.6035], ["Ga", 0.3336, 0.1701, 0.6028], ["Ga", 0.4999, 0.4984, 0.5998], ["Ga", 0.6691, 0.8332, 0.603], ["Ga", 0.4957, 0.0019, 0.6042], ["Ga", 0.6731, 0.336, 0.6046], ["Ga", 0.8363, 0.6654, 0.6036], ["Ga", 0.8311, 0.1615, 0.605], ["N", 0.1665, 0.6687, 0.5898], ["N", 0.3328, 0.0031, 0.5893], ["N", 0.1654, 0.169, 0.5905], ["N", 0.3337, 0.5019, 0.5888], ["N", 0.5018, 0.8368, 0.591], ["N", 0.5051, 0.332, 0.5895], ["N", 0.6693, 0.6666, 0.5892], ["N", 0.8337, 1.0, 0.5896], ["N", 0.667, 0.1664, 0.5908], ["N", 0.8365, 0.4998, 0.5896], ["N", 0.9995, 0.8345, 0.5905], ["N", 0.9981, 0.3305, 0.5911], ["Ga", 0.1664, 0.6672, 0.548], ["Ga", 0.3332, 0.0002, 0.5477], ["Ga", 0.1659, 0.1667, 0.5482], ["Ga", 0.3326, 0.5002, 0.5472], ["Ga", 0.5003, 0.8341, 0.5483], ["Ga", 0.5011, 0.3323, 0.5475], ["Ga", 0.6679, 0.6674, 0.5474], ["Ga", 0.8339, 0.0005, 0.548], ["Ga", 0.6668, 0.1666, 0.5484], ["Ga", 0.8337, 0.4999, 0.5478], ["Ga", 0.0001, 0.8339, 0.5483], ["Ga", 0.9995, 0.3326, 0.5484], ["N", 0.0, 0.5, 0.5339], ["N", 0.1667, 0.8333, 0.5339], ["N", 0.0, 0.0, 0.5339], ["N", 0.1667, 0.3333, 0.5339], ["N", 0.3333, 0.6667, 0.5339], ["N", 0.3333, 0.1667, 0.5339], ["N", 0.5, 0.5, 0.5339], ["N", 0.6667, 0.8333, 0.5339], ["N", 0.5, 0.0, 0.5339], ["N", 0.6667, 0.3333, 0.5339], ["N", 0.8333, 0.6667, 0.5339], ["N", 0.8333, 0.1667, 0.5339], ["Ga", 0.0, 0.5, 0.4918], ["Ga", 0.1667, 0.8333, 0.4918], ["Ga", 0.0, 0.0, 0.4918], ["Ga", 0.1667, 0.3333, 0.4918], ["Ga", 0.3333, 0.6667, 0.4918], ["Ga", 0.3333, 0.1667, 0.4918], ["Ga", 0.5, 0.5, 0.4918], ["Ga", 0.6667, 0.8333, 0.4918], ["Ga", 0.5, 0.0, 0.4918], ["Ga", 0.6667, 0.3333, 0.4918], ["Ga", 0.8333, 0.6667, 0.4918], ["Ga", 0.8333, 0.1667, 0.4918], ["N", 0.1667, 0.6667, 0.478], ["N", 0.3333, 1.0, 0.478], ["N", 0.1667, 0.1667, 0.478], ["N", 0.3333, 0.5, 0.478], ["N", 0.5, 0.8333, 0.478], ["N", 0.5, 0.3333, 0.478], ["N", 0.6667, 0.6667, 0.478], ["N", 0.8333, 1.0, 0.478], ["N", 0.6667, 0.1667, 0.478], ["N", 0.8333, 0.5, 0.478], ["N", 0.0, 0.8333, 0.478], ["N", 1.0, 0.3333, 0.478], ["Ga", 0.1667, 0.6667, 0.4359], ["Ga", 0.3333, 1.0, 0.4359], ["Ga", 0.1667, 0.1667, 0.4359], ["Ga", 0.3333, 0.5, 0.4359], ["Ga", 0.5, 0.8333, 0.4359], ["Ga", 0.5, 0.3333, 0.4359], ["Ga", 0.6667, 0.6667, 0.4359], ["Ga", 0.8333, 1.0, 0.4359], ["Ga", 0.6667, 0.1667, 0.4359], ["Ga", 0.8333, 0.5, 0.4359], ["Ga", 0.0, 0.8333, 0.4359], ["Ga", 1.0, 0.3333, 0.4359], ["N", 0.0, 0.5, 0.4222], ["N", 0.1667, 0.8333, 0.4222], ["N", 0.0, 0.0, 0.4222], ["N", 0.1667, 0.3333, 0.4222], ["N", 0.3333, 0.6667, 0.4222], ["N", 0.3333, 0.1667, 0.4222], ["N", 0.5, 0.5, 0.4222], ["N", 0.6667, 0.8333, 0.4222], ["N", 0.5, 0.0, 0.4222], ["N", 0.6667, 0.3333, 0.4222], ["N", 0.8333, 0.6667, 0.4222], ["N", 0.8333, 0.1667, 0.4222], ["Ga", 0.0, 0.5, 0.3801], ["Ga", 0.1667, 0.8333, 0.3801], ["Ga", 0.0, 0.0, 0.3801], ["Ga", 0.1667, 0.3333, 0.3801], ["Ga", 0.3333, 0.6667, 0.3801], ["Ga", 0.3333, 0.1667, 0.3801], ["Ga", 0.5, 0.5, 0.3801], ["Ga", 0.6667, 0.8333, 0.3801], ["Ga", 0.5, 0.0, 0.3801], ["Ga", 0.6667, 0.3333, 0.3801], ["Ga", 0.8333, 0.6667, 0.3801], ["Ga", 0.8333, 0.1667, 0.3801], ["N", 0.1667, 0.6667, 0.3663], ["N", 0.3333, 1.0, 0.3663], ["N", 0.1667, 0.1667, 0.3663], ["N", 0.3333, 0.5, 0.3663], ["N", 0.5, 0.8333, 0.3663], ["N", 0.5, 0.3333, 0.3663], ["N", 0.6667, 0.6667, 0.3663], ["N", 0.8333, 1.0, 0.3663], ["N", 0.6667, 0.1667, 0.3663], ["N", 0.8333, 0.5, 0.3663], ["N", 0.0, 0.8333, 0.3663], ["N", 1.0, 0.3333, 0.3663], ["H", 0.3333, 1.0, 0.3444], ["H", 0.1667, 0.1667, 0.3444], ["H", 0.3333, 0.5, 0.3444], ["H", 0.5, 0.8333, 0.3444], ["H", 0.6667, 0.6667, 0.3444], ["H", 0.6667, 0.1667, 0.3444], ["H", 0.8333, 0.5, 0.3444], ["H", 0.0, 0.8333, 0.3444], ["H", 1.0, 0.3333, 0.3444], ["Ga", 0.9964, 0.4977, 0.9988], ["Ga", 0.1661, 0.832, 0.9992], ["Ga", 0.9979, 0.9986, 0.9993], ["Ga", 0.1664, 0.3332, 0.0002], ["Ga", 0.3329, 0.6656, 0.0001], ["Ga", 0.3311, 0.164, 0.9999], ["Ga", 0.5009, 0.4992, 0.0002], ["Ga", 0.6665, 0.8318, 0.9996], ["Ga", 0.5001, 0.0001, 0.0001], ["Ga", 0.6653, 0.3334, 0.9999], ["Ga", 0.8347, 0.6671, 0.0001], ["Ga", 0.8344, 0.1675, 0.0007], ["N", 0.166, 0.6657, 0.013], ["N", 0.3323, 0.998, 0.0132], ["N", 0.1653, 0.1652, 0.0134], ["N", 0.334, 0.4998, 0.0138], ["N", 0.5001, 0.8334, 0.0134], ["N", 0.497, 0.331, 0.0136], ["N", 0.6666, 0.6655, 0.0136], ["N", 0.8325, 0.9988, 0.0136], ["N", 0.6649, 0.1662, 0.0141], ["N", 0.8311, 0.4988, 0.0138], ["N", 0.0029, 0.8353, 0.0138], ["N", 0.0018, 0.3353, 0.0137], ["Ga", 0.1664, 0.6665, 0.0553], ["Ga", 0.333, 0.9995, 0.0555], ["Ga", 0.1663, 0.1663, 0.0555], ["Ga", 0.3335, 0.5, 0.0557], ["Ga", 0.5003, 0.8335, 0.0556], ["Ga", 0.4997, 0.333, 0.0556], ["Ga", 0.6668, 0.6665, 0.0556], ["Ga", 0.8333, 0.9998, 0.0556], ["Ga", 0.6663, 0.1667, 0.0558], ["Ga", 0.833, 0.4998, 0.0556], ["Ga", 0.0007, 0.8339, 0.0556], ["Ga", 0.0005, 0.3341, 0.0556], ["N", 0.0, 0.5, 0.0696], ["N", 0.1667, 0.8333, 0.0696], ["N", 0.0, 0.0, 0.0696], ["N", 0.1667, 0.3333, 0.0696], ["N", 0.3333, 0.6667, 0.0696], ["N", 0.3333, 0.1667, 0.0696], ["N", 0.5, 0.5, 0.0696], ["N", 0.6667, 0.8333, 0.0696], ["N", 0.5, 0.0, 0.0696], ["N", 0.6667, 0.3333, 0.0696], ["N", 0.8333, 0.6667, 0.0696], ["N", 0.8333, 0.1667, 0.0696], ["Ga", 0.0, 0.5, 0.1117], ["Ga", 0.1667, 0.8333, 0.1117], ["Ga", 0.0, 0.0, 0.1117], ["Ga", 0.1667, 0.3333, 0.1117], ["Ga", 0.3333, 0.6667, 0.1117], ["Ga", 0.3333, 0.1667, 0.1117], ["Ga", 0.5, 0.5, 0.1117], ["Ga", 0.6667, 0.8333, 0.1117], ["Ga", 0.5, 0.0, 0.1117], ["Ga", 0.6667, 0.3333, 0.1117], ["Ga", 0.8333, 0.6667, 0.1117], ["Ga", 0.8333, 0.1667, 0.1117], ["N", 0.1667, 0.6667, 0.1255], ["N", 0.3333, 1.0, 0.1255], ["N", 0.1667, 0.1667, 0.1255], ["N", 0.3333, 0.5, 0.1255], ["N", 0.5, 0.8333, 0.1255], ["N", 0.5, 0.3333, 0.1255], ["N", 0.6667, 0.6667, 0.1255], ["N", 0.8333, 1.0, 0.1255], ["N", 0.6667, 0.1667, 0.1255], ["N", 0.8333, 0.5, 0.1255], ["N", 0.0, 0.8333, 0.1255], ["N", 1.0, 0.3333, 0.1255], ["Ga", 0.1667, 0.6667, 0.1676], ["Ga", 0.3333, 1.0, 0.1676], ["Ga", 0.1667, 0.1667, 0.1676], ["Ga", 0.3333, 0.5, 0.1676], ["Ga", 0.5, 0.8333, 0.1676], ["Ga", 0.5, 0.3333, 0.1676], ["Ga", 0.6667, 0.6667, 0.1676], ["Ga", 0.8333, 1.0, 0.1676], ["Ga", 0.6667, 0.1667, 0.1676], ["Ga", 0.8333, 0.5, 0.1676], ["Ga", 0.0, 0.8333, 0.1676], ["Ga", 1.0, 0.3333, 0.1676], ["N", 0.0, 0.5, 0.1814], ["N", 0.1667, 0.8333, 0.1814], ["N", 0.0, 0.0, 0.1814], ["N", 0.1667, 0.3333, 0.1814], ["N", 0.3333, 0.6667, 0.1814], ["N", 0.3333, 0.1667, 0.1814], ["N", 0.5, 0.5, 0.1814], ["N", 0.6667, 0.8333, 0.1814], ["N", 0.5, 0.0, 0.1814], ["N", 0.6667, 0.3333, 0.1814], ["N", 0.8333, 0.6667, 0.1814], ["N", 0.8333, 0.1667, 0.1814], ["Ga", 0.0, 0.5, 0.2235], ["Ga", 0.1667, 0.8333, 0.2235], ["Ga", 0.0, 0.0, 0.2235], ["Ga", 0.1667, 0.3333, 0.2235], ["Ga", 0.3333, 0.6667, 0.2235], ["Ga", 0.3333, 0.1667, 0.2235], ["Ga", 0.5, 0.5, 0.2235], ["Ga", 0.6667, 0.8333, 0.2235], ["Ga", 0.5, 0.0, 0.2235], ["Ga", 0.6667, 0.3333, 0.2235], ["Ga", 0.8333, 0.6667, 0.2235], ["Ga", 0.8333, 0.1667, 0.2235], ["N", 0.1667, 0.6667, 0.2372], ["N", 0.3333, 1.0, 0.2372], ["N", 0.1667, 0.1667, 0.2372], ["N", 0.3333, 0.5, 0.2372], ["N", 0.5, 0.8333, 0.2372], ["N", 0.5, 0.3333, 0.2372], ["N", 0.6667, 0.6667, 0.2372], ["N", 0.8333, 1.0, 0.2372], ["N", 0.6667, 0.1667, 0.2372], ["N", 0.8333, 0.5, 0.2372], ["N", 0.0, 0.8333, 0.2372], ["N", 1.0, 0.3333, 0.2372], ["H", 0.3333, 1.0, 0.2592], ["H", 0.1667, 0.1667, 0.2592], ["H", 0.3333, 0.5, 0.2592], ["H", 0.5, 0.8333, 0.2592], ["H", 0.6667, 0.6667, 0.2592], ["H", 0.6667, 0.1667, 0.2592], ["H", 0.8333, 0.5, 0.2592], ["H", 0.0, 0.8333, 0.2592], ["H", 1.0, 0.3333, 0.2592], ["Hf", 0.831, 0.0937, 0.8898], ["Hf", 0.5829, 0.1676, 0.872], ["Hf", 0.8274, 0.7654, 0.8741], ["O", 0.3211, 0.1483, 0.9592], ["O", 0.1848, 0.3329, 0.9604], ["Hf", 0.8316, 0.9851, 0.6703], ["Mg", 0.484, 0.3151, 0.9392], ["O", 0.0051, 0.8928, 0.8517], ["Hf", 0.6537, 0.6395, 0.6632], ["O", 0.7708, 0.2468, 0.8985], ["O", 0.2339, 0.9228, 0.7041], ["O", 0.7927, 0.3131, 0.6987], ["O", 0.6599, 0.0423, 0.8612], ["O", 0.2395, 0.5072, 0.8782], ["Mg", 0.4109, 0.6075, 0.7833], ["O", 0.9859, 0.5154, 0.9602], ["O", 0.2067, 0.5946, 0.7547], ["O", 0.6858, 0.8165, 0.6426], ["O", 0.4058, 0.8768, 0.7377], ["O", 0.33, 0.6809, 0.7007], ["O", 0.6339, 0.3077, 0.8419], ["Mg", 0.5007, 0.9762, 0.7722], ["O", 0.2806, 0.9218, 0.7994], ["O", 0.9673, 0.0736, 0.7032], ["O", 0.3286, 0.1917, 0.6428], ["O", 0.6726, 0.0196, 0.6943], ["O", 0.2031, 0.3898, 0.6985], ["O", 0.4674, 0.6573, 0.9097], ["O", 0.5984, 0.078, 0.8073], ["O", 0.8189, 0.6323, 0.6433], ["O", 0.2602, 0.3887, 0.7628], ["Hf", 0.7795, 0.1966, 0.7372], ["Hf", 0.6529, 0.1611, 0.6686], ["O", 0.7353, 0.5548, 0.6928], ["Mg", 0.6065, 0.4691, 0.8279], ["O", 0.5015, 0.1693, 0.913], ["Hf", 0.2541, 0.6961, 0.8791], ["Hf", 0.0636, 0.3988, 0.779], ["O", 0.4433, 0.7962, 0.7946], ["Hf", 0.6426, 0.2756, 0.7961], ["O", 0.9665, 0.8539, 0.7949], ["Hf", 0.4274, 0.554, 0.8562], ["O", 0.4819, 0.5207, 0.6914], ["O", 0.7974, 0.1244, 0.6451], ["O", 0.4613, 0.2835, 0.7973], ["Hf", 0.9707, 0.0295, 0.8209], ["O", 0.6935, 0.7846, 0.6974], ["Hf", 0.6292, 0.5786, 0.7268], ["O", 0.8278, 0.3044, 0.7741], ["O", 0.0143, 0.5549, 0.7938], ["O", 0.0265, 0.1954, 0.9079], ["Hf", 0.3066, 0.0235, 0.667], ["O", 0.1829, 0.8705, 0.6425], ["O", 0.8043, 0.6508, 0.7474], ["Hf", 0.2131, 0.9456, 0.8384], ["Hf", 0.5125, 0.824, 0.9346], ["Hf", 0.5879, 0.9087, 0.8275], ["O", 0.2977, 0.342, 0.8466], ["Hf", 0.4162, 0.1836, 0.7301], ["O", 0.4473, 0.7443, 0.8525], ["Hf", 0.3363, 0.3552, 0.6675], ["O", 0.3538, 0.662, 0.9603], ["O", 0.9942, 0.005, 0.9592], ["O", 0.2265, 0.5269, 0.8074], ["O", 0.2833, 0.2013, 0.6975], ["O", 0.4934, 0.1499, 0.6931], ["Hf", 0.2044, 0.7482, 0.7233], ["Hf", 0.2183, 0.7068, 0.7965], ["Hf", 0.5567, 0.8457, 0.7204], ["O", 0.6343, 0.6011, 0.8611], ["O", 0.3832, 0.0356, 0.8603], ["Hf", 0.1441, 0.1546, 0.9344], ["O", 0.054, 0.5961, 0.6949], ["Mg", 0.153, 0.9594, 0.7754], ["O", 0.4953, 0.9965, 0.9591], ["O", 0.4903, 0.4812, 0.96], ["O", 0.5147, 0.3813, 0.7369], ["Hf", 0.6841, 0.1814, 0.9387], ["O", 0.7592, 0.9015, 0.8233], ["O", 0.0091, 0.4997, 0.6439], ["O", 0.6628, 0.8232, 0.9599], ["O", 0.1716, 0.8311, 0.9578], ["O", 0.7115, 0.3395, 0.6448], ["O", 0.0922, 0.6466, 0.9019], ["O", 0.2241, 0.1218, 0.7504], ["O", 0.1891, 0.7467, 0.8418], ["Mg", 0.8292, 0.8334, 0.9401], ["O", 0.8758, 0.6997, 0.907], ["Hf", 0.1284, 0.2103, 0.7247], ["O", 0.3199, 0.6643, 0.6423], ["Hf", 0.2923, 0.3052, 0.8031], ["O", 0.6782, 0.9935, 0.7495], ["O", 0.6618, 0.0024, 0.918], ["Hf", 0.9084, 0.661, 0.781], ["O", 0.4996, 0.4873, 0.6394], ["O", 0.9767, 0.0037, 0.6442], ["O", 0.9629, 0.1377, 0.8547], ["O", 0.481, 0.0318, 0.644], ["O", 0.1097, 0.769, 0.7596], ["Hf", 0.3481, 0.4931, 0.9372], ["Hf", 0.3211, 0.9904, 0.9308], ["O", 0.744, 0.4956, 0.7995], ["Mg", 0.143, 0.2962, 0.8734], ["O", 0.1854, 0.0911, 0.8149], ["Hf", 0.8619, 0.4991, 0.6729], ["O", 0.6417, 0.3164, 0.9604], ["O", 0.4695, 0.5257, 0.8136], ["O", 0.3647, 0.8523, 0.9091], ["O", 0.8077, 0.899, 0.8978], ["O", 0.5125, 0.6641, 0.7443], ["O", 0.9899, 0.271, 0.7411], ["O", 0.3273, 0.3295, 0.9143], ["O", 0.1796, 0.0167, 0.9118], ["O", 0.8593, 0.6953, 0.9615], ["Hf", 0.1841, 0.5412, 0.6691], ["O", 0.8258, 0.1834, 0.9623], ["Hf", 0.0012, 0.667, 0.9374], ["Mg", 0.3149, 0.532, 0.7285], ["O", 0.5696, 0.1712, 0.7541], ["O", 0.1926, 0.3747, 0.644], ["O", 0.0556, 0.2218, 0.799]]}, "definitions": "The barrier for holes is the channel's valence edge less the insulator's, and that for electrons is the insulator's conduction edge less the channel's. By our own rule, the glass's valence edge passes over one filled level for every 20 anions, which in oxides usually puts it 0.2 to 0.7 eV under the highest, and with nitrogen can put it further. Its conduction edge passes over up to as many empty levels that are spread over fewer than ten atoms.", "notes_on_the_results": {"known_limit": "Against 12 measured cases on GaN and SiC, ten of this method's conduction edges were within about 0.8 eV, as often high as low. MgO's was about 3 eV too low, and that of an oxide of Al and Ti 1.5 eV too high. So a change in the barrier for electrons between insulators was no better than predicting none. "}, "run_times": ["r²SCAN and HSE06 on the channel's crystal (4 atoms): 11 s on 16 vCPUs (Intel Xeon).", "melt, quench and vibrations of the glass with PET-MAD, 6 runs (98 atoms): 1,162 to 2,651 s each on 4 vCPUs (AMD EPYC, Intel Xeon).", "r²SCAN relaxation of the glass in the DFT code, 6 runs (98 atoms): 187 to 298 s each on 16 vCPUs (AMD EPYC).", "levels of the glass in the DFT code, once with HSE06 and twice with dielectric-dependent PBE0, 6 runs (98 atoms): 358 to 426 s each on 16 vCPUs (AMD EPYC).", "melt and quench of the insulator on the channel with PET-MAD, 10 runs (289 atoms): 646 to 2,012 s each on 16 vCPUs (AMD EPYC, Intel Xeon).", "r²SCAN relaxation of the stack in the DFT code, 10 runs (379 atoms): 439 to 943 s each on 16 vCPUs (AMD EPYC, Intel Xeon)."]}